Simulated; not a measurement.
{"formula": "ZnIn2Te4", "space_group": "I-4", "property": "second-order optical susceptibility", "method": {"name": "r²SCAN perturbation theory to third order, for the electrons at low frequency with the ions held, on the structure from r²SCAN+rVV10", "program": "The DFT code, with our own scripts for the figures over directions", "known_error": "In our tests on CdTe, ZnGeP₂, GaAs and ZnO, whose gaps in r²SCAN are under 1.5 eV, the largest entries were 1.2, 1.2, 1.35 and 3.2 times those measured with infrared light (ZnO's by Zu et al., arXiv:2304.14532), and a smaller entry was far rougher."}, "notes": ["The response has local fields but no excitons, and keeps r²SCAN's own gap, which is about 1.4 eV on its k-mesh, though a mesh can miss the band edges.", "d is half of χ⁽²⁾, in Voigt's notation with x, y and z along a, b and c. Symmetry, and Kleinman's at low frequency, gives the entries that aren't listed, and all change sign in the inverted crystal.", "A powder's d is Kurtz and Perry's root mean square over orientations, which ignores phase matching. The largest d is a size, without its sign.", "A direction in square brackets is a lattice vector's.", "The values leave out spin–orbit coupling.", "The remaining notes are on the crystal's structure and ground state.", "The gap in r²SCAN+rVV10 is typically 20 to 30% too narrow, by our tests.", "With spin–orbit coupling a gap in r²SCAN+rVV10 is usually too narrow, so it needn't be nearer the real one than the gap without."], "structure": {"cell": {"a": 6.157, "c": 12.335}, "sites": [["Zn", "2a", 0, 0, 0], ["In", "2b", 0, 0, 0.5], ["In", "2c", 0, 0.5, 0.25], ["Te", "8g", 0.2134, 0.2648, 0.8676]], "relaxed_in": "r²SCAN+rVV10", "starting_structure": "a calculated one from the Materials Project"}, "values": {"powder_d_pm_per_V": 79.3, "largest_d_with_pump_and_harmonic_polarised_alike_pm_per_V": 108, "light_polarised_for_that_d": "along [221]", "d_pm_per_V": {"d14": -93.8, "d31": -3.84}, "refractive_indices_for_light_polarised": {"across c": 2.966, "along c": 2.934}, "miller_ratio_pm_per_V": 0.171}, "ground_state": {"method": "r²SCAN+rVV10", "program": "dft", "energy_above_hull_meV_per_atom": 0, "magnetic_order": "none"}, "notes_on_the_results": {"notes": ["Miller's ratio is the powder's d over the cube of the mean linear susceptibility. The run bounds its own numerical error at 0.02 pm/V in an entry of d."]}, "run_times": {"this_property": ["r²SCAN DFPT Raman tensors and χ⁽²⁾ with their ground state (7 atoms, 4×4×4 k-mesh, 8×8×8 k-mesh for the density and further k-points of its own for the field's response): 8.6 min on 16 vCPUs (AMD EPYC)."]}}